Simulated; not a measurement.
{"formula": "Li2UF5", "space_group": "Pmmn", "property": "effective masses", "method": {"name": "r²SCAN+U without spin–orbit coupling or phonons, as the bare bands' conductivity masses, averaged over each edge's carriers at 300 K", "program": "The DFT code and BoltzTraP2 26.3.1"}, "notes": ["A carrier's mass is the harmonic mean over directions.", "The distance to the next band is the least at one k-point, among the states within 0.1 eV of the edge.", "The moments are held in their order, which a real crystal may have lost at 300 K. Another order, even of nearly the same energy, can halve or double a heavy mass.", "Values are capped at 50 mₑ. A heavier mass is only rough, and the interpolation's noise can make it far too light.", "These masses can depend strongly on the U, and with the same U two codes differed by a quarter in one of our tests. Real carriers in such a crystal may hop as small polarons, which are left out.", "In reality an actinide's 5f bands are much changed by spin–orbit coupling and by correlation, which are left out, so the figures for any edge that is made of them are only a rough guide.", "The remaining notes are on the crystal's structure and ground state.", "The ground state's moments on uranium are the spins alone, without the orbital moments that spin–orbit coupling brings. The real moments on uranium, and their order, may be quite different, or they may vanish.", "In our tests on UO₂, CeO₂ and CeF₃, the gap in r²SCAN+U was about 1 to 3 eV too narrow (against the measured gaps in Chen and Kaltsoyannis, J. Phys. Chem. C 126, 11426, 2022; Lukens et al., Chemical Science, 2023; and Itoh et al., Journal of Luminescence, 2009).", "With spin–orbit coupling a gap in r²SCAN+U is usually too narrow, so it needn't be nearer the real one than the gap without.", "r²SCAN+U can choose the wrong magnetic order, or give one to a crystal that really has none."], "caution": "Some of these results are doubtful; see the notes after them.", "values": {"electron_mass_mₑ": 0.86, "electron_masses_by_direction_mₑ": {"along c": 0.64, "along a": 0.87, "along b": 1.3}, "electron_density_of_states_mass_mₑ": 0.85, "effective_density_of_conduction_states_at_300_K_per_cm3": 2e+19, "distance_to_the_next_conduction_band_of_its_spin_eV": 0.17, "hole_mass_mₑ": "over 50", "hole_masses_by_direction_mₑ": {"along c": "over 50", "along a": "over 50", "along b": "over 50"}, "hole_density_of_states_mass_mₑ": 45, "effective_density_of_valence_states_at_300_K_per_cm3": 7.6e+21, "distance_to_the_next_valence_band_of_its_spin_eV": 0.0}, "structure": {"origin_choice": 2, "cell": {"a": 3.738, "b": 11.297, "c": 4.808}, "sites": [["Li", "4e", 0.25, 0.5819, 0.0959], ["U", "2a", 0.25, 0.25, 0.3608], ["F", "2b", 0.25, 0.75, 0.9608], ["F", "4e", 0.25, 0.0854, 0.0453], ["F", "4e", 0.25, 0.6292, 0.467]], "relaxed_in": "r²SCAN+U (U = 1 eV on uranium)", "starting_structure": "a calculated one from the Alexandria database"}, "ground_state": {"method": "r²SCAN+U", "program": "dft", "energy_above_hull_meV_per_atom": 82, "magnetic_order": "antiferromagnetic"}, "notes_on_the_results": {"notes": ["Holes: 460 mₑ along c, 610 along a and 33000 along b, with a harmonic mean of 780. Their density-of-states mass, with all bands and valleys, is 45.2 mₑ. Two bands of one spin meet at the edge, to within 5 meV.", "The magnetic cell is twice as large as the crystal's primitive cell. That folds the bands, so the next band can be the same one, brought from another wavevector."], "on_the_method": {"known_error": "We have no test on magnets or on bands as narrow as its holes', whose masses depend strongly on the functional and the U, and whose real carriers often hop as small polarons."}}, "run_times": {"this_property": ["r²SCAN+U single point with band energies, 7 runs (32 atoms, 108 k-points, spin-polarised): from 29 s (bands at 1 k-point) to 3.0 min (bands at 320 k-points) on 16 vCPUs, summing to 10 min.", "BoltzTraP2, band interpolation and Boltzmann transport (32 atoms, 16 bands, 312 irreducible k-points): 16 s on 4 vCPUs (Intel Xeon).", "Together these used 2.7 vCPU-hours."]}}